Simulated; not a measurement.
{"formula": "Nb4MoSe10", "space_group": "R3m", "property": "orbital make-up of the electronic states", "method": {"name": "r²SCAN+rVV10, with Löwdin's projections of the states", "program": "our DFT code", "known_error": "In our tests on 61 crystals, our DFT code and VASP agreed within 0.05 eV on a centre and 1 point on a share nine times in ten, but another choice of orbitals often changes a share by 10 to 60% of itself, and typically moves a centre by 0.1 eV, or by 0.3 for an early metal's d and 0.7 for a metal's p."}, "notes": ["Our DFT code projects the states on free atoms' orbitals, made orthogonal by Löwdin's method, and our own script averages over energy, so counts and shares are approximate.", "A shell's centre is the mean energy of the middle 80% of its filled states, over all its element's atoms, and its marks are the means around their 10% and 90% points. Its count includes its share of the bonds, so a formally empty shell has one too.", "Energies are from the Fermi level, and states are counted down to −17 eV. A shell may have gaps between its marks, so its centre is a mean and needn't be a level. Weight in a distant band can pull a mark far out, and the centre too.", "Densities of states are of both spins, and are converged to about 5%, except beside narrow peaks and in dips. Those at the Fermi level are averaged over about 0.1 eV, so beside a steep edge they take in its tail.", "The rest of the states lies in shells that aren't named, such as most elements' outer s, or in no orbital, as between the atoms. Most metals' empty p shells aren't projected on, so their neighbours' counts and shares take in part of that weight.", "These states are calculated without spin–orbit coupling, which would split Se 4p.", "The remaining notes are on the crystal's structure and ground state.", "r²SCAN+rVV10 can give a metal moments that are too large, or that the real one lacks, and can choose the wrong order."], "caution": "The crystal's structure or ground state is in some doubt; see the notes after the results.", "structure": {"cell": {"a": 3.44, "c": 96.853}, "sites": [["Nb", "3a", 0, 0, 0], ["Nb", "3a", 0, 0, 0.201], ["Nb", "3a", 0, 0, 0.4003], ["Nb", "3a", 0, 0, 0.8006], ["Mo", "3a", 0, 0, 0.6006], ["Se", "3a", 0, 0, 0.0497], ["Se", "3a", 0, 0, 0.0844], ["Se", "3a", 0, 0, 0.2506], ["Se", "3a", 0, 0, 0.2839], ["Se", "3a", 0, 0, 0.45], ["Se", "3a", 0, 0, 0.4847], ["Se", "3a", 0, 0, 0.6494], ["Se", "3a", 0, 0, 0.684], ["Se", "3a", 0, 0, 0.8503], ["Se", "3a", 0, 0, 0.885]], "relaxed_in": "r²SCAN+rVV10", "starting_structure": "a calculated one, made by putting other elements into a structure from the Materials Project or the Crystallography Open Database and relaxing it with the learned potential PET-OMat"}, "values": {"filled_shells": {"Nb 4d": {"electrons_per_atom": 4.1, "centre_eV": null, "lower_mark_eV": null, "upper_mark_eV": -0.7}, "Mo 4d": {"electrons_per_atom": 5.2, "centre_eV": -2.89, "lower_mark_eV": null, "upper_mark_eV": -0.9}, "Se 4p": {"electrons_per_atom": 4.3, "centre_eV": -3.11, "lower_mark_eV": -5.1, "upper_mark_eV": -1.3}}, "states_at_the_fermi_level_per_eV_per_atom": 0.32, "mean_states_per_eV_per_atom_in_ranges_from_the_fermi_level": {"−1.5 to 0 eV": 0.52, "−0.3 to 0 eV": 0.16, "0 to 0.3 eV": 0.49, "0 to 1.5 eV": 0.24}, "shares_at_the_fermi_level_percent": {"Nb 4d": 71, "Se 4p": 20, "Mo 4d": 2, "the rest": 6}, "states_at_the_fermi_level_per_eV_per_atom_of_its_element": {"Nb 4d": 0.85, "Mo 4d": 0.088, "Se 4p": 0.097}}, "ground_state": {"method": "r²SCAN+rVV10", "program": "our DFT code", "energy_above_hull_meV_per_atom": 11, "magnetic_order": "ferromagnetic", "kind_of_order_is_decided_in_this_method": false}, "notes_on_the_results": {"notes": ["Part of Nb 4d lies far down, among the s bands, which pull its lower mark down to −8.2 eV, and can pull its centre too, which comes out at −2.94 eV, so neither is given as a value.", "Part of Mo 4d lies far down, among the s bands, which pull its lower mark down to −7.1 eV, so that isn't given as a value.", "Within 1.5 eV of the Fermi level the density of states, per eV and atom and averaged over about 0.1 eV, is highest (0.99) at the lower end of that range. Within 1.5 eV of the Fermi level it is lowest (0.081) at +0.95 eV.", "The remaining notes are on the crystal's structure and ground state.", "The crystal's relaxation moved far from the starting structure.", "The magnetic order is undecided, since the lowest states are too close to rank with confidence."]}, "run_times": {"this_property": ["Our DFT code, r²SCAN+rVV10 single point with density of states (15 atoms, 12×12×12 k-mesh, 22×22×22 k-mesh for the density of states, spin-polarised): 22 min on 16 vCPUs (AMD EPYC)."]}}